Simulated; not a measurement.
{"formula": "In2HfF6", "space_group": "C2/m", "property": "phonon spectrum", "method": {"name": "harmonic phonons by finite displacements in r²SCAN+rVV10", "program": "Our DFT code for the forces and phonopy 4.13 for the interpolation, with our own scripts for the force constants and sums", "known_error": "In our tests of r²SCAN, 11 of 136 crystals with a measured structure had an imaginary mode, and in 7 crystals whose lowest mode was at 20i to 73i cm⁻¹, VASP's lay within 9 cm⁻¹ of it."}, "notes": ["The force constants are from frozen waves at 6 distinct wavevectors, on a superlattice that is at least 10 Å across.", "The LO–TO splitting is from Born charges and ε∞ found by perturbation theory in our DFT code with r²SCAN.", "The zone's boundary is listed only where a wave doubles the cell.", "A negative frequency is an imaginary one.", "Wavevectors q are in the reciprocal axes of the conventional cell.", "The values leave out spin–orbit coupling.", "The remaining notes are on the crystal's structure and ground state.", "The gap of a halide in r²SCAN+rVV10 is typically 25 to 35% too narrow, by our tests."], "caution": "Some of these results are doubtful; see the notes after them.", "structure": {"cell": {"a": 6.746, "b": 7.522, "c": 6.803, "beta": 109.48}, "sites": [["In", "4i", 0.3589, 0, 0.6681], ["Hf", "2a", 0, 0, 0], ["F", "4i", 0.3079, 0, 0.0276], ["F", "8j", 0.0498, 0.1858, 0.2201]], "relaxed_in": "r²SCAN+rVV10", "starting_structure": "a calculated one from the Alexandria database"}, "values": {"has_imaginary_modes": true, "most_imaginary_frequency_cm-1": -20, "most_imaginary_at": "Γ", "highest_frequency_cm-1": 596, "optical_frequencies_at_gamma_cm-1": [-20, 54, 61, 65, 72, 73, 86, 92, 102, 105, 149, 153, 165, 169, 193, 213, 223, 234, 420, 447, 468, 469, 474, 594], "frequencies_at_zone_boundary_cm-1": {"q = (1, 0, 0)": [7, 36, 47, 49, 51, 56, 69, 75, 80, 84, 91, 103, 110, 120, 146, 179, 188, 200, 223, 227, 242, 418, 440, 473, 477, 489, 594], "q = (1/2, 1/2, 1/2)": [9, 43, 46, 52, 54, 58, 67, 68, 81, 86, 91, 104, 105, 132, 158, 159, 191, 207, 210, 233, 250, 443, 451, 453, 482, 501, 586], "q = (0, 0, 1/2)": [15, 18, 25, 36, 38, 56, 66, 80, 80, 81, 93, 97, 113, 142, 155, 162, 172, 207, 235, 236, 245, 420, 438, 474, 476, 550, 596], "q = (1/2, 1/2, 0)": [31, 49, 51, 53, 59, 62, 68, 75, 78, 87, 93, 97, 114, 140, 150, 159, 199, 206, 214, 216, 240, 444, 452, 454, 493, 506, 587], "q = (1, 0, 1/2)": [31, 34, 41, 49, 57, 68, 74, 77, 79, 85, 96, 104, 109, 111, 132, 190, 200, 209, 223, 225, 243, 420, 448, 465, 468, 490, 592]}, "dispersion_cm-1": {"(ζ, 0, 0)": {"ζ = 0": [-20, 0, 0, 0, 61, 65, 68, 72, 86, 92, 101, 102, 105, 153, 154, 169, 188, 194, 213, 223, 234, 447, 461, 468, 474, 495, 594], "ζ = 5/12*": [-37, 43, 48, 55, 57, 59, 60, 69, 78, 84, 86, 102, 102, 149, 157, 172, 193, 193, 212, 234, 236, 448, 455, 470, 471, 494, 595], "ζ = 1/2*": [-35, 46, 49, 56, 57, 58, 62, 69, 72, 83, 91, 101, 102, 144, 155, 176, 191, 194, 214, 235, 237, 448, 451, 470, 471, 493, 595], "ζ = 1": [7, 36, 47, 49, 51, 56, 69, 75, 80, 84, 91, 103, 110, 120, 146, 179, 188, 200, 223, 227, 242, 418, 440, 473, 477, 489, 594]}, "(0, ζ, 0)": {"ζ = 0": [-20, 0, 0, 0, 54, 61, 65, 73, 86, 92, 101, 105, 126, 149, 165, 169, 193, 201, 213, 223, 234, 420, 468, 469, 474, 551, 594], "ζ = 1/2*": [14, 43, 48, 52, 55, 60, 65, 73, 83, 90, 92, 98, 122, 142, 143, 168, 191, 205, 214, 223, 237, 419, 447, 463, 494, 520, 592], "ζ = 1": [7, 36, 47, 49, 51, 56, 69, 75, 80, 84, 91, 103, 110, 120, 146, 179, 188, 200, 223, 227, 242, 418, 440, 473, 477, 489, 594]}, "(0, 0, ζ)": {"ζ = 0": [-20, 0, 0, 0, 54, 61, 65, 72, 86, 92, 102, 105, 107, 153, 160, 169, 174, 213, 223, 234, 246, 420, 447, 468, 474, 550, 594], "ζ = 1/12*": [-21, 2, 8, 9, 53, 62, 64, 72, 85, 91, 102, 103, 108, 153, 160, 169, 172, 212, 224, 234, 246, 420, 446, 468, 474, 550, 594], "ζ = 1/4*": [-18, 11, 18, 26, 47, 60, 64, 75, 83, 87, 98, 100, 111, 154, 157, 162, 170, 209, 231, 235, 246, 420, 442, 471, 475, 550, 595], "ζ = 1/2": [15, 18, 25, 36, 38, 56, 66, 80, 80, 81, 93, 97, 113, 142, 155, 162, 172, 207, 235, 236, 245, 420, 438, 474, 476, 550, 596]}}, "density_of_states": {"bin_width_cm-1": 40, "percent_of_modes": [7, 24, 16, 8, 8, 12, 2, 0, 0, 0, 3, 10, 5, 1, 4], "percent_imaginary": 0.8}, "mean_frequency_cm-1": null, "zero_point_energy_meV_per_atom": null, "vibrational_entropy_J_per_K_mol_atoms": null, "isochoric_heat_capacity_J_per_K_mol_atoms": null}, "ground_state": {"method": "r²SCAN+rVV10", "program": "our DFT code", "energy_above_hull_meV_per_atom": 63, "magnetic_order": "none"}, "notes_on_the_results": {"notes": ["There are imaginary modes at 1 of the 6 wavevectors that were calculated. The lowest calculated mode is 20i cm⁻¹ at Γ. It has 100% of its kinetic energy on F. F moves furthest. So the crystal would probably distort at 0 K, unless zero-point motion prevents it. Heat can make such a structure stable, which harmonic phonons can't show. The interpolation between the waves goes down to 42i cm⁻¹, which may be its own error.", "The optical frequencies at Γ are without the shift of the longitudinal modes, which takes none above the highest.", "The sums over the modes don't count as values, since they need every mode to be real. With every imaginary mode, which is 0.8% of all, taken as a real one of the same size, the sums over the zone give a mean frequency of 197 cm⁻¹, a zero-point energy of 36.7 meV per atom, and at 298 K an entropy of 37.3 and a heat capacity of 22.3 J/(K·mol of atoms). The lowest gap in the spectrum runs from 250 to 418 cm⁻¹.", "The dispersion's lines are in the reciprocal axes of the conventional cell, and run from Γ up to the wave that doubles the primitive cell. A point with * is interpolated, which is least sure for the lowest branches, and can make a real mode imaginary. At ζ = 0 the longitudinal modes have their shift for that direction. A mode with * that lies below the lowest calculated one may be the interpolation's own error. Here the interpolation may well make the lowest modes too soft."]}, "run_times": {"this_property": ["Our DFT code, r²SCAN+rVV10 single point, 19 runs (9 atoms, 96 k-points): 11 to 15 s each on 4 vCPUs (AMD EPYC), summing to 4.1 min.", "Our DFT code, r²SCAN+rVV10 single point, 57 runs (18 atoms, 48 k-points): 8 to 15 s each on 16 vCPUs (AMD EPYC), summing to 11 min.", "Our DFT code, r²SCAN DFPT permittivity and Born charges with their ground state (9 atoms, 63 k-points, further k-points of its own for the field's response): 14 s on 16 vCPUs (AMD EPYC).", "phonopy, phonon spectrum and thermal properties from given force constants (9 atoms): 4 s on 4 vCPUs (AMD EPYC).", "phonopy, phonon density of states from given force constants (9 atoms): 2 s on 4 vCPUs (AMD EPYC).", "phonopy, phonon dispersion from given force constants (9 atoms): 2 s on 4 vCPUs (AMD EPYC).", "Together these used 3.2 vCPU-hours."]}}